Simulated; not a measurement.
{"material": "amorphous Fe₇₃Al₁₈Ta₉", "nominal_atomic_percent": {"Al": 18.0, "Fe": 73.0, "Ta": 9.0}, "how_its_cells_were_made": "The learned potential PET-OMat-S 1.0 cooled 4 melts of about 100 atoms (starting temperature 1900 to 2400 K) at 23 to 80 K/ps, with its pressure corrected to DFT's, to 45% of their starting temperature, and then to 300 K in a few ps. VASP, in r²SCAN at one k-point, with collinear spin from a ferromagnetic start, then relaxed each glass's atoms and volume at 0 K. So fast a quench leaves more disorder than a real glass has, and the composition may really crystallise or unmix.", "cell": "Number 4 of 4. One cell's values scatter about the glass's.", "atoms_in_the_cell": {"Al": 19, "Fe": 75, "Ta": 9}, "structure": {"method": "A learned potential's quench, relaxed in r²SCAN by VASP.", "cubic_cell_side_angstrom": 11.0, "positions_angstrom": {"Al": [[1.2, 10.45, 2.7], [5.16, 5.12, 8.3], [2.88, 3.4, 8.59], [8.51, 10.73, 7.93], [7.44, 3.15, 10.54], [8.03, 2.47, 3.7], [10.03, 10.83, 1.31], [5.98, 7.21, 4.69], [10.34, 7.07, 4.88], [8.58, 8.89, 2.03], [6.21, 10.23, 9.33], [7.61, 5.24, 3.84], [10.91, 1.2, 7.46], [4.46, 1.68, 2.29], [1.14, 3.21, 4.61], [2.79, 6.3, 2.12], [8.44, 6.98, 0.27], [0.7, 9.07, 5.91], [10.26, 3.85, 2.51]], "Fe": [[8.87, 2.03, 1.37], [0.86, 5.57, 3.41], [8.54, 0.06, 3.51], [10.06, 3.54, 10.96], [9.95, 4.7, 5.01], [5.49, 5.05, 5.8], [3.57, 6.2, 4.61], [4.76, 10.16, 1.56], [3.45, 1.97, 4.57], [3.74, 0.16, 6.09], [5.33, 1.06, 10.97], [7.63, 10.2, 5.43], [10.77, 9.52, 8.27], [6.88, 0.56, 1.86], [1.62, 8.08, 3.69], [6.65, 9.21, 0.48], [6.72, 1.58, 8.7], [8.81, 7.7, 8.52], [5.52, 3.43, 4.03], [3.55, 10.58, 3.63], [10.0, 2.34, 5.35], [2.9, 5.75, 7.45], [6.96, 7.06, 2.24], [7.19, 3.86, 8.07], [1.97, 1.9, 2.62], [10.38, 0.62, 9.88], [6.14, 5.3, 10.87], [6.5, 3.09, 1.78], [9.3, 8.64, 6.46], [1.03, 5.3, 9.41], [2.7, 0.3, 0.9], [2.6, 8.84, 1.51], [7.58, 3.73, 5.75], [6.37, 9.37, 3.14], [5.24, 5.56, 2.81], [10.69, 6.49, 7.39], [0.56, 1.72, 0.71], [4.17, 0.89, 8.64], [10.28, 9.36, 3.78], [9.59, 3.86, 7.21], [1.5, 6.42, 5.74], [6.02, 0.07, 6.97], [3.23, 4.09, 5.82], [9.94, 10.87, 5.62], [7.96, 1.57, 6.36], [10.73, 5.78, 0.71], [6.86, 8.66, 7.05], [9.03, 2.3, 8.88], [3.07, 4.11, 3.31], [1.33, 0.53, 5.01], [1.99, 7.18, 10.87], [10.59, 1.34, 3.24], [4.36, 4.04, 1.2], [3.51, 5.2, 10.25], [3.98, 7.22, 9.21], [1.97, 10.45, 7.58], [3.09, 8.5, 5.7], [0.04, 8.22, 1.46], [3.11, 2.36, 10.9], [0.92, 9.72, 10.56], [1.81, 0.89, 9.44], [2.23, 1.95, 6.77], [9.54, 6.51, 2.67], [8.13, 4.81, 1.32], [0.45, 2.94, 9.16], [4.19, 8.16, 3.24], [5.88, 0.83, 4.41], [0.93, 4.22, 7.02], [5.09, 3.11, 9.73], [10.75, 7.41, 9.9], [4.91, 7.19, 6.91], [7.93, 0.64, 10.63], [8.21, 8.09, 4.34], [4.37, 9.37, 7.74], [5.24, 9.48, 5.27]], "Ta": [[3.55, 9.64, 10.17], [5.16, 2.49, 6.7], [4.85, 7.42, 0.78], [7.91, 6.16, 6.64], [9.05, 9.37, 10.29], [1.83, 7.94, 8.25], [9.06, 5.24, 9.32], [6.47, 7.46, 9.24], [1.62, 4.14, 0.8]]}}, "density": {"method": "The volume that VASP's r²SCAN gave after the learned potential's quench.", "known_error": "Against 31 measured amorphous metals it was 3% high on average, and its root-mean-square error in a change was 9%.", "g_per_cm3": 7.9}}